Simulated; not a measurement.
{"formula": "Cs2NaLuCl6", "space_group": "Fm-3m", "property": "relaxed structure and formation energy", "method": {"name": "r²SCAN+rVV10", "program": "dft"}, "notes": ["A learned potential took the relaxation's first steps, and DFT finished it. No distortion of lower symmetry was looked for, except any that an order of spins or orbitals brings, so the crystal may be unstable against one.", "The hull is built from a list of measured and predicted phases of these elements, in the same method. Most of those were relaxed by a learned potential and then loosely by DFT, which in a few left the potential's cell as it was.", "The formation energy is relative to bcc Cs, bcc Na, hcp Lu (ferromagnetic in r²SCAN+rVV10, unlike the real metal; the moments lower that metal by about 25 meV per Lu atom) and Cl₂ molecules.", "Our list of phases has no other structure of this formula, so none was compared.", "The relaxed crystal is itself among the listed phases, one from the Materials Project.", "The gap of a halide in r²SCAN+rVV10 is typically 25 to 35% too narrow, by our tests."], "values": {"formation_energy_eV_per_atom": -2.524, "energy_above_hull_meV_per_atom": 0, "cohesive_energy_eV_per_atom": 4.04, "band_gap_eV": 5.94, "gap_is_direct": true, "least_direct_gap_eV": 5.94, "density_g_per_cm3": 3.83, "volume_Å3_per_atom": 29.36, "magnetic_order": "none", "dimensions_of_bonding": 3, "is_polar": false, "nearest_neighbours_Å": {"Lu–Cl": 2.57, "Na–Cl": 2.71, "Cs–Cl": 3.73}, "neighbours": {"Cs": "12 Cl at 3.73 Å [CsCl₁₂ cuboctahedron]", "Na": "6 Cl at 2.71 Å [NaCl₆ octahedron]", "Lu": "6 Cl at 2.57 Å [LuCl₆ octahedron]", "Cl": "1 Lu at 2.57 Å, 1 Na at 2.71 Å and 4 Cs at 3.73 Å"}, "lowest_mixture_of_other_formulas": [{"formula": "Cs2LuCl5", "space_group": "Pnma", "share_of_atoms": 0.8, "formation_energy_eV_per_atom": -2.579, "structure_is_by_analogy": true}, {"formula": "NaCl", "space_group": "Fm-3m", "share_of_atoms": 0.2, "formation_energy_eV_per_atom": -2.147, "structure_is_from": "the Materials Project"}], "energy_above_that_mixture_meV_per_atom": -32}, "measured": ["Measured: formation enthalpy -2390 kJ/mol (ideal cryolite (elpasolite), cubic, single crystal, 298 K, solution calorimetry with thermochemical cycle)."], "structure": {"cell": {"a": 10.55}, "sites": [["Cs", "8c", 0.25, 0.25, 0.25], ["Na", "4a", 0, 0, 0], ["Lu", "4b", 0.5, 0.5, 0.5], ["Cl", "24e", 0.2566, 0, 0]], "relaxed_in": "r²SCAN+rVV10", "before_relaxation": {"source": "a calculated one from the Materials Project", "space_group": "Fm-3m", "cell": {"a": 10.819}, "sites": [["Cs", "8c", 0.25, 0.25, 0.25], ["Na", "4a", 0, 0, 0], ["Lu", "4b", 0.5, 0.5, 0.5], ["Cl", "24e", 0.2606, 0, 0]]}}, "notes_on_the_results": {"notes": ["Through its 6 Cl, Na shares corners with 6 Lu. Through its 6 Cl, Lu shares corners with 6 Na. That count leaves out Cs.", "No moments survive from a start with parallel spins.", "The band gap is direct, at Γ."], "on_the_method": {"known_error": "On compounds with a large volume per atom in our tests, it missed measured formation enthalpies by 0.06 eV per atom and volumes by 1.7% on average. Its competing phases and elements may have used any of our builds. Put on one zero, their energies agreed within 0.13 meV per atom in nine of ten, but about one magnetic run in fifty ended in another state."}}, "run_times": {"relaxation_and_ground_state": ["The learned potential PET-MAD, first guess at the structure, which DFT may not use (10 atoms): 11 s on 4 vCPUs (AMD EPYC).", "r²SCAN+rVV10 single point, 2 runs (10 atoms): 13 s (5×5×5 k-mesh) and 15 s (3×3×3 k-mesh, spin-polarised) on 4 vCPUs (Intel Xeon).", "r²SCAN+rVV10 relaxation (10 atoms, 3×3×3 k-mesh, 5 steps): 14 s on 4 vCPUs (Intel Xeon).", "r²SCAN+rVV10 single point with band energies, 2 runs (10 atoms, 3×3×3 k-mesh): 9 s (bands at 2 k-points) and 13 s (bands at 20 k-points) on 4 vCPUs (Intel Xeon).", "Together these used 5.0 vCPU-minutes."]}}